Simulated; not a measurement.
{"material": "amorphous Si₄₆Al₃₅Ca₁₉ oxynitride with 32% N", "family": "silicate glasses and oxynitrides", "design": {"base": "Si", "second": "Al", "second_percent": 35, "third": "Ca", "third_percent": 19, "fourth": null, "fourth_percent": 0, "nitrogen": 32}, "nominal_atomic_percent": {"Al": 14.53, "Ca": 7.89, "N": 18.72, "O": 39.78, "Si": 19.09}, "method": "One cell of this glass, which learned potentials quenched from the melt and DFT then relaxed. One cell's values scatter about the glass's. Springs kept the hot anions from pairing. So fast a quench leaves more disorder than a real glass has, and the composition may really crystallise or unmix. VASP then calculated the cells in r²SCAN+rVV10 at one k-point, without spin. A cell counts as relaxed if no force is over 0.15 eV/Å. A learned potential proposes how the ions follow a strain or a field, and directions in which it slides are pinned. That can leave one cell's modulus a fifth too high. The moduli are Voigt's averages, an upper bound. Neighbours are counted within 1.32 times the cation's usual distance to its three nearest anions, and their means are over the cations. The mean bond length averages each kind of bond's median. The formation energy is from the elements' crystals and molecules, whose runs had their own cutoff and k-meshes, with no correction. The electrons' responses are plain r²SCAN's. The spectrum is of independent electrons on a finer mesh, with the empty bands raised by HSE06's shift. Tauc's line is fitted where α is 30,000 to 200,000 per cm, and no gap is given where it ends well below the cells' lowest transitions. The index is at 633 nm, from ε∞ in a finite field, with that spectrum's dispersion.", "check_against_measurements": {"summary": "Against measurements on dense films and bulk glasses of oxides and oxynitrides, this method's mean error, and its root-mean-square error in a change, were: density 1% low and 5% (45 cases); Young's modulus 18% low and 21% (29 cases); index 1% high and 3% (34 cases); dielectric constant κ 3% low and 37% (76 cases); Tauc gap 13% low and 23% (31 cases, and 1 with no value). Over amorphous materials of all sorts, they were 1% high and 2% for 50 bond lengths, and 1% high and 13% for 53 coordination numbers. No formation energy or thermal conductivity was compared.", "properties": {"density": {"bar": "met", "least_change_taken_as_resolved": "12%"}, "Young's modulus": {"bar": "missed, with an error in a change of 21% (23% among films), against a bar of 11% and 64% for predicting no change", "least_change_taken_as_resolved": "26%"}, "refractive index": {"bar": "missed, with an error in a change of 4.1% among films, against a bar of 3.5% and 19% for predicting no change", "least_change_taken_as_resolved": "7%"}, "dielectric constant κ": {"bar": "missed, with an error in a change of 37% (45% among films), against a bar of 15% and 90% for predicting no change", "least_change_taken_as_resolved": "45%"}, "Tauc gap": {"bar": "missed, with an error in a change of 23%, against a bar of 9% and 39% for predicting no change", "least_change_taken_as_resolved": "26%"}, "mean bond length": {"bar": "missed, with an error in a change of 2.7% among films, against a bar of 2% and 22% for predicting no change", "least_change_taken_as_resolved": "4%"}, "mean coordination number": {"bar": "missed, with an error in a change of 13% (15% among films), against a bar of 10% and 69% for predicting no change", "least_change_taken_as_resolved": "17%"}}}, "atoms_in_the_cell": {"Al": 14, "Ca": 7, "N": 18, "O": 39, "Si": 19}, "density_g_per_cm3": 2.664, "youngs_modulus_gpa": 93.533, "mean_coordination": 4.4, "mean_bond_length_angstrom": 1.899, "formation_energy_ev_per_atom": -2.46, "bulk_modulus_gpa": 76.733, "shear_modulus_gpa": 36.062, "failures": [], "structure_from_the_learned_potential": {"cubic_cell_side_angstrom": 10.898, "positions_angstrom": {"Al": [[2.895, 0.464, 3.946], [9.468, 9.037, 6.185], [9.133, 7.028, 8.8], [7.199, 8.027, 10.78], [10.863, 10.768, 3.679], [4.325, 4.926, 10.267], [1.592, 2.666, 6.864], [0.402, 4.988, 5.201], [1.089, 10.833, 6.443], [7.197, 9.28, 8.17], [0.62, 6.658, 7.609], [4.048, 1.233, 6.34], [8.467, 6.534, 6.097], [6.571, 2.881, 2.728]], "Ca": [[7.559, 8.28, 3.112], [9.794, 0.698, 8.54], [7.342, 3.1, 10.159], [1.709, 8.34, 5.114], [5.705, 10.761, 0.654], [3.257, 5.951, 2.217], [5.762, 6.456, 7.885]], "N": [[1.538, 6.228, 6.042], [8.278, 9.307, 0.871], [0.97, 10.337, 9.472], [9.887, 7.473, 7.133], [10.79, 9.99, 5.324], [5.302, 3.911, 9.106], [10.531, 5.692, 9.064], [0.721, 5.885, 0.823], [1.931, 9.973, 3.284], [9.221, 3.222, 8.541], [5.332, 2.545, 6.471], [3.988, 5.707, 4.506], [3.634, 9.237, 9.434], [3.065, 8.155, 1.099], [10.005, 7.778, 10.337], [7.486, 7.736, 9.048], [6.254, 3.896, 4.187], [1.527, 7.469, 9.06]], "O": [[6.631, 6.175, 5.604], [0.912, 3.914, 7.842], [9.697, 4.839, 5.976], [6.96, 1.478, 4.376], [2.383, 0.912, 5.602], [2.736, 4.462, 10.774], [9.393, 10.784, 2.666], [0.27, 3.426, 10.416], [5.564, 8.536, 0.322], [5.619, 8.772, 7.424], [5.528, 1.545, 2.348], [2.997, 1.788, 2.861], [6.175, 10.431, 9.198], [7.223, 3.984, 1.525], [3.185, 2.463, 7.582], [1.454, 0.98, 0.931], [7.989, 5.464, 7.587], [0.45, 1.371, 7.164], [1.879, 9.401, 7.185], [6.231, 6.229, 3.007], [8.465, 8.02, 5.084], [7.418, 6.51, 0.762], [0.416, 9.373, 1.169], [7.626, 1.168, 0.805], [7.946, 2.995, 6.237], [4.357, 6.653, 9.878], [6.227, 10.043, 2.963], [5.028, 5.12, 1.017], [4.569, 0.392, 4.641], [10.866, 5.366, 3.541], [1.862, 3.835, 5.411], [1.348, 3.519, 1.885], [1.355, 7.443, 2.914], [0.461, 1.523, 3.391], [9.795, 7.476, 2.19], [4.145, 0.036, 7.496], [3.881, 4.91, 7.062], [8.529, 10.049, 7.349], [9.941, 0.43, 0.081]], "Si": [[10.671, 4.007, 8.967], [0.436, 6.758, 10.168], [1.528, 1.952, 2.269], [2.925, 5.225, 5.744], [1.965, 9.134, 8.833], [1.271, 4.27, 0.466], [0.608, 10.798, 0.081], [6.583, 2.776, 5.415], [4.075, 8.086, 10.644], [0.15, 6.423, 2.371], [5.829, 0.521, 3.609], [1.91, 8.823, 2.065], [8.739, 0.066, 1.186], [4.515, 3.466, 7.684], [6.51, 5.48, 1.556], [4.823, 9.851, 8.379], [9.778, 8.487, 0.87], [8.733, 4.057, 7.148], [5.699, 5.498, 4.449]]}}, "structure_relaxed_by_dft": {"cubic_cell_side_angstrom": 10.883, "positions_angstrom": {"Al": [[2.894, 0.478, 3.944], [9.467, 9.001, 6.148], [9.103, 6.992, 8.773], [7.181, 8.025, 10.754], [10.857, 10.75, 3.67], [4.318, 4.924, 10.272], [1.592, 2.623, 6.832], [0.403, 4.975, 5.212], [1.086, 10.789, 6.43], [7.189, 9.266, 8.126], [0.618, 6.673, 7.604], [4.04, 1.236, 6.329], [8.473, 6.511, 6.084], [6.578, 2.867, 2.727]], "Ca": [[7.537, 8.265, 3.104], [9.749, 0.713, 8.496], [7.351, 3.1, 10.164], [1.784, 8.31, 5.102], [5.706, 10.773, 0.64], [3.239, 5.936, 2.239], [5.761, 6.45, 7.874]], "N": [[1.544, 6.211, 6.057], [8.256, 9.313, 0.857], [0.989, 10.355, 9.441], [9.871, 7.454, 7.115], [10.803, 9.937, 5.295], [5.293, 3.888, 9.126], [10.531, 5.672, 9.045], [0.689, 5.877, 0.834], [1.937, 9.969, 3.271], [9.207, 3.205, 8.54], [5.328, 2.533, 6.48], [3.983, 5.721, 4.518], [3.637, 9.221, 9.416], [3.044, 8.111, 1.087], [9.965, 7.752, 10.327], [7.469, 7.729, 9.021], [6.224, 3.885, 4.175], [1.517, 7.477, 9.063]], "O": [[6.635, 6.131, 5.627], [0.902, 3.86, 7.817], [9.675, 4.83, 5.966], [6.949, 1.482, 4.364], [2.368, 0.926, 5.598], [2.718, 4.479, 10.754], [9.401, 10.771, 2.65], [0.268, 3.416, 10.416], [5.558, 8.546, 0.325], [5.606, 8.752, 7.385], [5.521, 1.54, 2.334], [3.002, 1.799, 2.854], [6.179, 10.418, 9.157], [7.219, 3.988, 1.534], [3.178, 2.444, 7.581], [1.419, 1.008, 0.931], [8.003, 5.468, 7.619], [0.425, 1.343, 7.13], [1.879, 9.36, 7.169], [6.233, 6.226, 3.025], [8.453, 7.986, 5.059], [7.393, 6.515, 0.764], [0.421, 9.368, 1.147], [7.622, 1.197, 0.813], [7.926, 3.008, 6.226], [4.371, 6.644, 9.862], [6.212, 10.023, 2.952], [5.007, 5.119, 1.041], [4.562, 0.406, 4.637], [10.845, 5.378, 3.561], [1.873, 3.824, 5.403], [1.349, 3.538, 1.905], [1.345, 7.449, 2.913], [0.471, 1.529, 3.412], [9.775, 7.488, 2.193], [4.123, 0.013, 7.456], [3.893, 4.892, 7.065], [8.52, 10.028, 7.298], [9.916, 0.427, 0.054]], "Si": [[10.664, 3.984, 8.954], [0.426, 6.752, 10.16], [1.523, 1.967, 2.275], [2.928, 5.21, 5.751], [1.969, 9.13, 8.827], [1.26, 4.276, 0.478], [0.604, 10.8, 0.065], [6.564, 2.778, 5.408], [4.076, 8.077, 10.631], [0.137, 6.426, 2.381], [5.822, 0.52, 3.602], [1.912, 8.818, 2.053], [8.727, 0.078, 1.181], [4.512, 3.444, 7.696], [6.497, 5.481, 1.569], [4.815, 9.833, 8.352], [9.754, 8.49, 0.862], [8.718, 4.051, 7.151], [5.69, 5.487, 4.459]]}}, "run_times": ["melt and quench on the learned potential PET-MAD-S 1.6 (with VASP's single points, to correct its pressure), 6 runs (97 to 101 atoms): 5,399 to 7,620 s each on 4 vCPUs (AMD EPYC, Intel Xeon).", "r²SCAN+rVV10 relaxation in VASP, 6 runs (97 to 101 atoms): 286 to 587 s each on 16 vCPUs (AMD EPYC, Intel Xeon).", "r²SCAN response to a field in VASP, 4 runs (99 to 101 atoms): 839 to 1,953 s each on 16 vCPUs (AMD EPYC, Intel Xeon).", "r²SCAN+rVV10 force constants in VASP, 4 runs (99 to 101 atoms): 468 to 1,291 s each on 16 vCPUs (AMD EPYC, Intel Xeon).", "r²SCAN+rVV10 elastic constants in VASP, 6 runs (97 to 101 atoms): 562 to 1,413 s each on 16 vCPUs (AMD EPYC, Intel Xeon).", "HSE06 levels in VASP, 4 runs (99 to 101 atoms): 160 to 707 s each on 16 vCPUs (AMD EPYC).", "r²SCAN optical spectrum in VASP, 4 runs (99 to 101 atoms): 376 to 1,486 s each on 16 vCPUs (AMD EPYC, Intel Xeon)."]}